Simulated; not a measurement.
{"property": "binding energies and charge levels of a defect pair", "host": "α-quartz SiO₂", "formula": "SiO2", "space_group": "P3_221", "defect": "S on a site of O next to an interstitial Na", "symbol": "S_O–Na_i", "method": "The defects' values and the gaps are calculated by DFT, and not measured. The main ones are the hybrid HSE06's, with PBE0's and r²SCAN's beside them where those were obtained. The program is the DFT code, a plane-wave PAW code, at 420 eV, with one mean-value k-point in each supercell. In every functional the cell is held at r²SCAN's lattice, and the host's sites and the distances between them are r²SCAN's. At each charge r²SCAN relaxed many starts in the small cell (sites, bonds made or broken, spins and random moves), and the best of those in the main cell. HSE06 then relaxed the best few at the charges that might be stable, with further starts where a carrier might settle on one atom. PBE0, whose gap is wider, relaxed HSE06's lowest states again. Charged cells have Kumagai and Oba's correction (Phys. Rev. B 89, 195205), by our own code, with the static permittivity. Band edges are the perfect crystal's in the same functional, a hybrid's from a coarse mesh plus r²SCAN's change to a fine one, and they aren't shifted to the measured gap. As a check of the size, r²SCAN's lowest structures were relaxed again in the large cell. There is no spin–orbit coupling, dispersion term or vibrational energy. Each run's spin is collinear and fixed. Open shells with no net spin were tried only on dangling bonds in a covalent crystal, or where some moments had turned over by themselves. Holes on separate anions were mostly tried only with parallel spins, so their net spin is undecided.", "known_error": "Against 60 measured levels of pairs, most of them in Si and none a deep one in an oxide, this method's HSE06 missed by 0.09 eV on average and by at most 0.42, so close levels or spins may be in the wrong order, and 14 of the 60 came out metastable or at or beyond a band's edge. Against 18 measured binding energies HSE06 missed by 0.21 eV on average and by at most 0.74, nearly always binding too strongly. Other functionals' values weren't checked against measurements. Levels in wide-gap oxides and nitrides are probably less sure, since they move with the share of exact exchange. The large cell moved about 95% of r²SCAN's levels and bindings by 0.09 eV or less, though it tends to move a layered host's further. Searching 61 defects again, with three times the random moves, found a lower state in HSE06 for 5 of them, by 0.2 to 0.5 eV, and at 7 of 183 stable charges.", "definitions": "The two parts are nearest neighbours of their kinds of site, and an interstitial lies beside its partner or on an atom beside it. A binding energy is the separate parts' energy less the pair's, so it's positive where they attract. At a fixed charge the parts share it in the cheapest way that their counted states allow, which may leave a hole (h⁺) or an electron (e⁻) to the crystal. At a given Fermi level each has its own stable charge, and electrons come and go at that level. A neutral defect is the lowest of its neutral state and its charged ones with their carriers given to the crystal, at the band's edge or self-trapped. Each charge has the lowest sites, shape and spin that were found for it, so a level may join states on unlike sites. Levels are thermodynamic. Stable charges, structures and unlabelled values are HSE06's. A level at or just beyond an edge is of a localised state, and may lie inside the real gap, above all where HSE06's is too narrow. Another functional's values are for the same charges, from its own valence band, and may lie outside its own gap. They're left out where no such state was obtained in it, or its lowest isn't counted. A state isn't counted if a carrier has over 30% of its weight spread on the far half of the atoms, so shallow, hydrogen-like levels are missing, and such a donor or acceptor shows as charged across the gap. Nor is one in which the host breaks down at an extreme charge, by joining its anions with more holes than the parts bring or by further atoms leaving their sites, though most that have a milder charge's shape do count, as do most pairs with v_O at +2. Such states weren't searched in full. A state's energy is its cell's less the perfect cell's, with its electrons exchanged at the valence band's top and no reservoir for its atoms. Its nearest atoms are in Å from its middle. An atom's moment is the spin in its share of the cell, which can be a neighbour's dangling bond's. A small v is a vacancy.", "notes_with_values_in_HSE06_unless_they_name_another_method": ["Some of these results are doubtful; see the notes after them."], "band_gap_eV": {"HSE06": 7.78, "PBE0": 8.55, "r2SCAN": 6.6}, "binding_energies": {"at_fixed_charge": [{"reaction": "S_O(+2) + Na_i(+1) → S_O–Na_i(+3)", "doubt": "Undecided, since in HSE06 it would move by +0.7 eV with the rearranged states that aren't counted.", "binding_eV": {"HSE06": -1.75, "PBE0": -1.75, "r2SCAN": -1.74, "r2SCAN_in_the_large_cell": -1.61}}, {"reaction": "S_O(0) + Na_i(0) → S_O–Na_i(0)", "binding_eV": {"HSE06": 0.48, "r2SCAN": 0.46}}, {"reaction": "S_O(0) + Na_i(-1) → S_O–Na_i(-1)", "binding_eV": {"HSE06": 1.1, "PBE0": 1.11, "r2SCAN": 1.11, "r2SCAN_in_the_large_cell": 1.15}}], "by_fermi_level_in_HSE06": [{"fermi_level": "the valence band's top", "reaction": "S_O(+2) + Na_i(+1) → S_O–Na_i(+3)", "binding_eV": {"HSE06": -1.75}}, {"fermi_level": "mid-gap", "reaction": "S_O(0) + Na_i(+1) + e⁻ → S_O–Na_i(0)", "binding_eV": {"HSE06": -3.03}}, {"fermi_level": "the conduction band's bottom", "reaction": "S_O(0) + Na_i(-1) → S_O–Na_i(-1)", "binding_eV": {"HSE06": 1.1}}], "between_neutral_defects_in_HSE06": {"binding_eV": {"HSE06": 0.48}, "with_their_carriers_in_the_crystal": []}}, "stable_charges_in_HSE06": [3, 0, -1], "charge_transition_levels": [{"transition": "(+3/0)", "above_valence_band_eV": {"HSE06": 2.25, "PBE0": 2.65, "r2SCAN": 1.35, "r2SCAN_in_the_large_cell": 1.3}, "below_conduction_band_in_HSE06_eV": 5.53}, {"transition": "(0/-1)", "above_valence_band_eV": {"HSE06": 5.54, "PBE0": 5.93, "r2SCAN": 4.72, "r2SCAN_in_the_large_cell": 4.7}, "below_conduction_band_in_HSE06_eV": 2.25}], "parts_alone": {"S_O": {"stable_charges_in_HSE06": [2, 1, 0], "charge_transition_levels": [{"transition": "(+2/+1)", "above_valence_band_eV": {"HSE06": 0.05, "PBE0": 0.44, "r2SCAN": -0.95, "r2SCAN_in_the_large_cell": -1.18}, "below_conduction_band_in_HSE06_eV": 7.74}, {"transition": "(+1/0)", "above_valence_band_eV": {"HSE06": 1.55, "PBE0": 1.94, "r2SCAN": 0.78, "r2SCAN_in_the_large_cell": 0.77}, "below_conduction_band_in_HSE06_eV": 6.23}], "levels_at_or_just_beyond_an_edge_in_HSE06": [{"transition": "(0/-1)", "above_valence_band_eV": {"HSE06": 8.1, "PBE0": 8.5, "r2SCAN": 7.15, "r2SCAN_in_the_large_cell": 7.15}, "below_conduction_band_in_HSE06_eV": -0.31, "below_conduction_band_in_PBE0_eV": 0.05}]}, "Na_i": {"stable_charges_in_HSE06": [1, -1], "charge_transition_levels": [{"transition": "(+1/-1)", "above_valence_band_eV": {"HSE06": 6.78, "PBE0": 7.18, "r2SCAN": 5.89, "r2SCAN_in_the_large_cell": 5.88}, "below_conduction_band_in_HSE06_eV": 1.0}], "levels_of_metastable_charges_between": [{"transition": "(+1/0)", "above_valence_band_eV": {"HSE06": 7.39, "r2SCAN": 6.42}, "below_conduction_band_in_HSE06_eV": 0.39}, {"transition": "(0/-1)", "above_valence_band_eV": {"HSE06": 6.17, "r2SCAN": 5.37}, "below_conduction_band_in_HSE06_eV": 1.62}]}}, "states": [{"method": "HSE06", "charge": 3, "stable_for_fermi_levels_eV": [0.0, 2.25], "net_spin_μB": 0, "structure": "One O lies between the sites, with 1 S at 1.75 Å and 2 Si at 1.84 to 1.94 Å. One Na lies between the sites, with 5 O at 2.18 to 2.45 Å. One S lies 0.83 Å from a 2-fold site of O, with 1 O at 1.75 Å and 2 Si at 2.22 to 2.38 Å. A 2-fold site of O is empty, 1.20 Å from the O, 1.72 Å from the Na and 2.80 Å from the S.", "energy_eV": {"HSE06": -1824.796}, "of_which_Kumagai_Oba_correction_eV": 3.58, "nearest_atoms": ["O -0.55 -0.46 -0.06", "Na 2.07 0.71 -0.54", "S -1.99 -0.36 0.94", "Si 0.69 -1.71 0.47", "Si -0.87 0.73 -1.55", "O 0.50 1.28 -2.18", "O 3.83 1.96 -0.85", "Si -1.31 -1.76 2.53", "O -0.08 -2.36 1.70"], "next_state_found": {"method": "HSE06", "higher_by_eV": {"HSE06": 0.06}, "net_spin_μB": 0, "structure": "One Na lies between the sites, with 5 O at 2.21 to 2.64 Å, 1 Si at 2.85 Å and 1 S at 3.10 Å. One S lies between the sites, with 1 O at 1.72 Å, 2 Si at 2.28 to 2.39 Å and 1 Na at 3.10 Å. A 2-fold site of O is empty, 1.67 Å from the Na and 1.46 Å from the S. Those two atoms are 3.10 Å apart."}}, {"method": "HSE06", "charge": 0, "stable_for_fermi_levels_eV": [2.25, 5.54], "net_spin_μB": 1, "structure": "One Na lies between the sites, with 5 O at 2.17 to 2.59 Å and 1 S at 2.69 Å. One S lies 0.50 Å from a 2-fold site of O, with 2 Si at 2.07 to 2.24 Å and 1 Na at 2.69 Å. Those two atoms are 2.69 Å apart. Its largest moments, in μB, are 0.60 on Si and 0.13 on O.", "energy_eV": {"HSE06": -1818.033}, "of_which_Kumagai_Oba_correction_eV": 0, "nearest_atoms": ["Na -0.13 0.56 -1.22", "S 0.13 -0.56 1.22", "Si 1.54 0.88 1.69", "O -0.52 -1.56 -1.49", "O -0.51 2.73 -0.84", "Si 0.67 -2.04 -0.37", "O 1.83 -0.96 -1.08", "O 2.82 0.33 -3.05"], "next_state_found": {"method": "HSE06", "higher_by_eV": {"HSE06": 0.23}, "net_spin_μB": 1, "structure": "One Si lies between the sites, with 3 O at 1.60 to 1.65 Å. One Na lies between the sites, with 6 O at 2.25 to 2.59 Å, 1 S at 2.54 Å and 1 Si at 2.83 Å. One S lies 0.63 Å from a 2-fold site of O, with 1 Si at 1.99 Å and 1 Na at 2.54 Å. A 4-fold site of Si is empty, 1.21 Å from the Si, 2.13 Å from the Na and 1.98 Å from the S. Its largest moments, in μB, are 0.61 on Si."}}, {"method": "HSE06", "charge": -1, "stable_for_fermi_levels_eV": [5.54, 7.78], "net_spin_μB": 0, "structure": "One Si lies between the sites, with 3 O at 1.63 to 1.69 Å and 1 Si at 2.44 Å. One Na lies between the sites, with 7 O at 2.29 to 2.94 Å, 1 S at 2.52 Å and 1 Si at 2.94 Å. One S lies 0.62 Å from a 2-fold site of O, with 1 Si at 1.99 Å and 1 Na at 2.52 Å. A 4-fold site of Si is empty, 1.70 Å from the Si, 2.08 Å from the Na and 1.92 Å from the S.", "energy_eV": {"HSE06": -1812.496}, "of_which_Kumagai_Oba_correction_eV": 0.143, "nearest_atoms": ["Si 0.23 -1.85 -0.75", "Na -0.12 1.43 -0.89", "S -0.29 0.79 1.55", "O -0.29 -2.01 0.78", "O 1.61 -0.93 -0.70", "O -0.80 -0.68 -1.42", "Si 1.23 2.00 1.98", "O -0.98 -3.44 -2.79", "O 0.77 3.39 2.68", "O -2.52 -3.27 -4.84"], "next_state_found": {"method": "HSE06", "higher_by_eV": {"HSE06": 0.44}, "net_spin_μB": 0, "structure": "One Si lies between the sites, with 3 O at 1.66 to 1.70 Å and 1 Si at 2.62 Å. One Na lies between the sites, with 5 O at 2.20 to 2.69 Å and 1 S at 2.48 Å. One S lies 0.69 Å from a 2-fold site of O, with 1 Si at 1.97 Å and 1 Na at 2.48 Å. A 4-fold site of Si is empty, 1.80 Å from the Si, 2.11 Å from the Na and 1.91 Å from the S."}}], "search": {"charges_tried": [-3, -2, -1, 0, 1, 2, 3, 4, 5], "r2SCAN_relaxations_in_the_small_cell": 476, "r2SCAN_relaxations_in_the_main_cell": 46, "HSE06_relaxations": 19}, "host_crystal": {"lattice": "relaxed in r²SCAN", "primitive_cell_Å": ["4.9208 0.0000 0.0000", "-2.4604 4.2615 0.0000", "0.0000 0.0000 5.4165"], "atoms_Å": ["Si 2.3079 0.0000 3.6110", "Si -1.1539 1.9987 1.8055", "Si 1.3064 2.2628 0.0000", "O -1.0889 3.1153 2.9720", "O 0.3069 1.7608 1.1665", "O 0.7820 3.6469 4.7775", "O 3.2424 0.6146 2.4444", "O 1.3715 1.1462 4.2499", "O 2.7673 2.5007 0.6389"], "static_permittivity_in_r2SCAN_xx_yy_zz": [4.4, 4.4, 4.6], "supercells": {"small": {"atoms": 72, "nearest_image_Å": 10.1}, "main": {"atoms": 144, "nearest_image_Å": 13, "matrix": [[-2, 1, 0], [-2, -3, 0], [2, 1, 2]], "k_point": [0.23, -0.23, -0.25]}, "large": {"atoms": 288, "nearest_image_Å": 16.9}}}, "notes_on_the_results": {"notes_with_values_in_HSE06_unless_they_name_another_method": ["S_O–Na_i(+3) has a charge correction of 3.6 eV, so its energy is less sure.", "No state of S_O–Na_i(+1) was found, as each relaxation that ended had changed it into other defects or distorted the whole cell.", "S_O–Na_i(+2) has a state in which atoms of the host have joined or left their sites, which isn't counted, whether the host or a guest holds the further holes. It would lie under the less positive charges for a Fermi level below 3.79 eV.", "S_O–Na_i(+3) has a state in which atoms of the host have joined or left their sites, which isn't counted, whether the host or a guest holds the further holes. It would lie under the less positive charges for a Fermi level below 2.63 eV. The state that is given lies 1.13 eV above it.", "S_O–Na_i(+4) has a state in which atoms of the host have joined or left their sites, which isn't counted, whether the host or a guest holds the further holes. It would lie under the less positive charges for a Fermi level below 0.99 eV.", "S_O(+2) moves, in r²SCAN, by +0.23 eV in the large cell, so its energy isn't converged with the size.", "As the cell gives it, S_O would also take the charge -2 within 0.3 eV of the conduction band. That isn't counted, as those electrons may be the host's own, and so may those of any level as near to that band.", "S_O(-2) has a state in which atoms of the host have left their sites to take the further electrons, which isn't counted. It would lie under the more positive charges for a Fermi level above 7.66 eV.", "S_O(+2) has a state in which atoms of the host have joined or left their sites, which isn't counted, whether the host or a guest holds the further holes. It would lie under the less positive charges for a Fermi level below 0.45 eV. The state that is given lies 0.40 eV above it.", "S_O(+3) has a state in which atoms of the host have joined or left their sites, which isn't counted, whether the host or a guest holds the further holes. It would lie under the less positive charges for a Fermi level below 0.45 eV.", "S_O(+4) has a state in which atoms of the host have joined or left their sites, which isn't counted, whether the host or a guest holds the further holes. It would lie under the less positive charges for a Fermi level below 0.17 eV.", "Na_i(-1) has more of the host's atoms off their sites than at +1, so its further carriers may be held by the rearranged host as much as by the defect."]}, "run_times": ["search of many r²SCAN relaxations, four at a time, in the small cell, 12 runs (72 to 73 atoms): 635 to 1,283 s each on 16 vCPUs (AMD EPYC).", "r²SCAN relaxation, in the main cell, 47 runs: 29 to 321 s each on 8 vCPUs (AMD EPYC, Intel Xeon).", "HSE06 band edges, in the primitive cell (9 atoms): 14 s on 32 vCPUs (AMD EPYC).", "r²SCAN band edges, in the primitive cell, 2 runs (9 atoms): 5 to 16 s each on 32 vCPUs (AMD EPYC).", "HSE06 relaxation, in the main cell, 20 runs: 5 to 15 s each on one H100.", "r²SCAN relaxation, in the large cell: 27 s on 32 vCPUs (AMD EPYC).", "r²SCAN relaxation, in the large cell, 3 runs: 7 to 10 s each on one H100.", "PBE0 relaxation, in the main cell, 4 runs: 5 to 7 s each on one H100.", "PBE0 band edges, in the primitive cell (9 atoms): 12 s on 32 vCPUs (AMD EPYC)."]}